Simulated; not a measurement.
{"formula": "SiAs", "space_group": "R-3m", "property": "one free layer's structure and bands, and the energy to peel it off the crystal", "method": {"name": "r²SCAN+rVV10, with HSE06 for the gap that is marked so", "program": "dft", "known_error": "In our tests its exfoliation energies lay within the wide scatter of measurements for three crystals and 35% under the one measurement for a fourth, the gaps of 11 monolayers were on average a fifth narrower than tunnelling spectra give on a substrate (which itself narrows them), and the ionisation energies of three dichalcogenides were within 0.15 eV of the usual values on a substrate, so that with the narrow gaps their affinities came out 0.4 to 0.6 eV too large, while wide-gap BN's ionisation energy was 1.5 eV too small. Those tests were all without HSE06."}, "notes": ["Here k is in the reciprocal vectors of the layer's cell.", "The layer's values leave out spin–orbit coupling.", "The layer was relaxed with about 14 Å of vacuum between its images, keeping its symmetry, and wasn't tested for distortions or unstable vibrations. Its cell is converged to about 0.3% by its stress, with any steps made between relaxations in fixed cells.", "The space group and the ground state are the bulk crystal's, as are the sizes of the errors in the later notes, though their warnings about the method hold for the layer too."], "caution": "Some of these results are doubtful; see the notes after them.", "values": {"exfoliation_energy_meV_per_Å2": 17.3, "exfoliation_energy_meV_per_atom": 51, "layer_band_gap_eV": 2.16, "layer_gap_is_direct": false, "layer_least_direct_gap_eV": 2.72, "layer_valence_top_at": "a point near k = (0.06, 0.03)", "layer_conduction_bottom_at": "a point 0.9 of the way from Γ to M", "layer_band_gap_hse06_eV": 2.54, "layer_ionisation_energy_eV": 5.88, "layer_electron_affinity_eV": 3.72, "layer_magnetic_order": "none", "layer_thickness_between_outermost_nuclei_Å": 4.46, "layer_strain_when_freed_percent": 0.0, "layer_spacing_in_the_crystal_Å": 7.79, "shortest_contact_between_layers_Å": 3.94}, "structure": {"free_layer": {"layer_group_in_its_standard_setting": "p-3m1", "cell": {"a": 3.675, "b": 3.675, "gamma": 120.0}, "columns": ["element", "x", "y", "height_Å"], "atoms": [["Si", 0.0, 0.0, -1.162], ["Si", 0.0, 0.0, 1.162], ["As", 0.6667, 0.3333, -2.231], ["As", 0.3333, 0.6667, 2.231]], "relaxed_in": "r²SCAN+rVV10"}, "bulk_crystal": {"cell": {"a": 3.675, "c": 23.364}, "sites": [["Si", "6c", 0, 0, 0.0497], ["As", "6c", 0, 0, 0.2378]], "relaxed_in": "r²SCAN+rVV10", "starting_structure": "a calculated one from the Alexandria database"}}, "ground_state": {"method": "r²SCAN+rVV10", "program": "dft", "energy_above_hull_meV_per_atom": 15, "magnetic_order": "none"}, "notes_on_the_results": {"notes": ["Where the edges lie is less sure than the gap, since other valleys may come close.", "In HSE06, by the DFT code, at the same positions and without spin–orbit coupling, the layer's gap is 2.54 eV, indirect by 0.61 eV. The crystal's gap in HSE06 is 1.07 eV.", "The shortest contact between the crystal's layers is As–As, which may be partly a chemical bond, unlike those in the van der Waals crystals of our tests.", "The remaining notes are on the crystal's structure and ground state.", "The crystal's relaxation began in space group C2/m with 4 atoms in the primitive cell, and ended within 0.03 Å of the higher symmetry of space group R-3m.", "The crystal lies 15 meV per atom above another structure of this formula, one built by analogy with a form of SiP, in space group Cmc2_1.", "At its size, the gap in r²SCAN+rVV10 is typically 20 to 40% too narrow, by our tests, and can be under half the real one."]}, "run_times": {"this_property": ["r²SCAN+rVV10 single point, 6 runs (4 atoms): from 5 s (81 k-points, cell with vacuum) to 13 s (405 k-points) on 4 vCPUs (Intel Xeon), summing to 44 s.", "r²SCAN+rVV10 relaxation in a fixed cell, 2 runs (4 atoms, 81 k-points, cell with vacuum): 8 s (4 steps) and 8 s (5 steps) on 4 vCPUs (Intel Xeon).", "r²SCAN+rVV10 single point with band energies, 4 runs (4 atoms, 36 k-points, cell with vacuum): from 5 s (bands at 32 k-points) to 6 s (bands at 38 k-points) on 4 vCPUs (Intel Xeon), summing to 21 s.", "HSE06 single point with band energies, 2 runs (4 atoms): 7 s (36 k-points, bands at 3 k-points, cell with vacuum) and 13 s (200 k-points, bands at 4 k-points) on 16 vCPUs.", "Together these used 11 vCPU-minutes."]}}